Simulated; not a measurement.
{"formula": "SrMnHfN3", "space_group": "P2_1/m", "property": "band gap", "method": {"name": "HSE06, without phonons or spin–orbit coupling, but for the values that name the coupling", "program": "dft", "known_error": "In our tests on 44 magnetic insulators of 3d metals, HSE06 missed the measured gap, mostly an edge of absorption, by 0.7 eV on average, and was usually too wide."}, "notes": ["HSE06 can hold up moments and open a false gap in a compound that is really a metal, as many with one d electron or a mixed valence are.", "That is with the moments along c, and is only an estimate, since a magnet's band edges may be other states in the two methods.", "Coordinates of k are in the reciprocal axes of the conventional cell.", "The remaining notes are on the crystal's structure and ground state.", "r²SCAN can choose the wrong magnetic order, or give one to a crystal that really has none."], "caution": "The crystal's structure or ground state is in some doubt; see the notes after the results.", "values": {"band_gap_eV": 1.17, "gap_type": "indirect", "valence_top_at": "Γ", "conduction_bottom_at": "zone-boundary point k = (0, 0.5, 0)", "least_direct_gap_eV": 1.39, "least_direct_gap_at": "Γ", "band_gap_with_spin_orbit_eV": 1.17}, "structure": {"cell": {"a": 7.016, "b": 3.436, "c": 7.839, "beta": 104.54}, "sites": [["Sr", "2e", 0.1871, 0.25, 0.1952], ["Mn", "2e", 0.0852, 0.25, 0.6059], ["Hf", "2e", 0.6551, 0.25, 0.1387], ["N", "2e", 0.1303, 0.25, 0.8553], ["N", "2e", 0.5534, 0.25, 0.8633], ["N", "2e", 0.8314, 0.25, 0.435]], "relaxed_in": "r²SCAN", "starting_structure": "a calculated one from the Alexandria database"}, "ground_state": {"method": "r²SCAN", "program": "dft", "energy_above_hull_meV_per_atom": 100, "band_gap_eV": 0.2, "band_gap_with_spin_orbit_eV": 0.2, "magnetic_order": "antiferromagnetic"}, "notes_on_the_results": {"notes": ["Spin–orbit coupling doesn't change the gap in r²SCAN on this structure, and so is taken not to change HSE06's.", "The remaining notes are on the crystal's structure and ground state.", "Calculated moments can open a gap as narrow as this crystal's in one that is really a metal, as r²SCAN's do in TaSe₂, though a real gap may also be wider."]}, "run_times": {"this_property": ["HSE06 single point with band energies (12 atoms, 48 k-points, bands at 5 k-points, spin-polarised): 42 s on 16 vCPUs (AMD EPYC)."]}}